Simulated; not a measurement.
{"formula": "RbNiNpS3", "space_group": "P2_1/m", "property": "relaxed structure and formation energy", "method": {"name": "r²SCAN+rVV10", "program": "dft", "known_error": "On compounds of Pa to Cm in our tests, with or without rVV10, it missed over 50 measured formation enthalpies by 0.07 to 0.08 eV per atom and 147 volumes by 2.2% on average."}, "notes": ["A learned potential took the relaxation's first steps, and DFT finished it. No distortion of lower symmetry was looked for, except any that an order of spins or orbitals brings, so the crystal may be unstable against one.", "The values with spin–orbit coupling rest on a further run, with no atom moved and the spins started along c. All the others leave it out. With Pa to Cm we haven't tested the coupling's effect on the formation energy against measurement, and it can differ much between functionals and between programs.", "The hull is built from a list of measured and predicted phases of these elements, in the same method. Most of those were relaxed by a learned potential and then loosely by DFT, which in a few left the potential's cell as it was.", "In our tests the cohesive energies of 22 transition metals missed by 0.4 eV per atom on average, and a compound carries its elements' errors in proportion.", "In our tests the cohesive energies of Th to Cm missed by up to 1 eV per atom.", "A label such as S1 counts that element's sites, in the structure's order.", "The formation energy is relative to bcc Rb, ferromagnetic fcc Ni, α-Np and orthorhombic S₈.", "Our list of phases has no other structure of this formula, so none was compared.", "A partly filled 5f shell has several states in r²SCAN, and a calculation can end in one that is up to 0.1 eV per atom above the lowest, with another gap and another ranking of the magnetic orders.", "The moments on neptunium are the spins alone, without the orbital moment, which opposes the spin and is usually as large or larger. The real moments on neptunium, and their order, may be quite different, or they may vanish.", "Neptunium has no stable isotope, so this crystal is radioactive.", "Without a U, r²SCAN+rVV10 can turn an insulating sulfide or selenide with moments into a metal, as r²SCAN did GaV₄S₈ in our tests, though most such metals had no gap in HSE06 either.", "r²SCAN+rVV10 can give a metal moments that are too large, or that the real one lacks, and can choose the wrong order."], "caution": "Some of these results are doubtful; see the notes after them.", "structure": {"cell": {"a": 8.98, "b": 3.977, "c": 9.088, "beta": 108.3}, "sites": [["Rb", "2e", 0.1992, 0.25, 0.241], ["Ni", "2e", 0.0782, 0.25, 0.5909], ["Np", "2e", 0.677, 0.25, 0.1599], ["S", "2e", 0.1228, 0.25, 0.852], ["S", "2e", 0.5389, 0.25, 0.8434], ["S", "2e", 0.8187, 0.25, 0.4635]], "relaxed_in": "r²SCAN+rVV10", "before_relaxation": {"source": "a calculated one from the Alexandria database", "space_group": "P2_1/m", "cell": {"a": 9.039, "b": 3.924, "c": 9.261, "beta": 110.77}, "sites": [["Rb", "2e", 0.2058, 0.25, 0.2453], ["Ni", "2e", 0.081, 0.25, 0.5907], ["Np", "2e", 0.6802, 0.25, 0.1616], ["S", "2e", 0.1272, 0.25, 0.8512], ["S", "2e", 0.5324, 0.25, 0.8473], ["S", "2e", 0.8159, 0.25, 0.4624]]}}, "values": {"formation_energy_eV_per_atom": -1.449, "energy_above_hull_meV_per_atom": 12, "cohesive_energy_eV_per_atom": 4.76, "band_gap_eV": 0.0, "states_at_fermi_level_per_eV_per_atom": 0.23, "unenhanced_sommerfeld_coefficient_mJ_per_K2_per_mol_of_atoms": 0.55, "density_g_per_cm3": 5.14, "volume_Å3_per_atom": 25.68, "magnetic_order": "antiferromagnetic", "kind_of_order_is_decided_in_this_method": false, "net_moment_μB_per_formula_unit": 0.0, "formation_energy_with_spin_orbit_eV_per_atom": -1.437, "band_gap_with_spin_orbit_eV": 0.0, "states_at_fermi_level_with_spin_orbit_per_eV_per_atom": 0.28, "dimensions_of_bonding": 3, "is_polar": false, "nearest_neighbours_Å": {"Ni–S": 2.25, "Np–S": 2.65, "Rb–S": 3.35}, "neighbours": {"Rb": "7 S (2 at 3.35, 1 at 3.38 and 4 at 3.39 Å)", "Ni": "4 S (1 at 2.25, 1 at 2.28 and 2 at 2.31 Å) and 2 Ni at 2.68 Å [NiS₄ tetrahedron, angles 106 to 119°]", "Np": "6 S at 2.65 to 2.77 Å [NpS₆ octahedron, angles 85 to 97°]", "S1": "1 Ni at 2.28 Å, 2 Np at 2.71 Å and 3 Rb (1 at 3.38 and 2 at 3.39 Å)", "S2": "3 Np (1 at 2.75 and 2 at 2.77 Å) and 2 Rb at 3.35 Å", "S3": "3 Ni (1 at 2.25 and 2 at 2.31 Å), 1 Np at 2.65 Å and 2 Rb at 3.39 Å"}, "shortest_distances_of_other_pairs_Å": {"Ni–Np": 3.28, "Rb–Ni": 3.67, "Rb–Rb": 3.98, "Np–Np": 3.98}, "lowest_mixture_of_other_formulas": [{"formula": "Rb2Ni3S4", "space_group": "Fmmm", "share_of_atoms": 0.375, "formation_energy_eV_per_atom": -0.879, "structure_is_from": "the Materials Project"}, {"formula": "RbNpS2", "space_group": "R-3m", "share_of_atoms": 0.333, "formation_energy_eV_per_atom": -1.922, "structure_is_from": "Alexandria"}, {"formula": "Np3S5", "space_group": "Pnma", "share_of_atoms": 0.222, "formation_energy_eV_per_atom": -2.07, "structure_is_from": "the Materials Project"}, {"formula": "Ni3S2", "space_group": "R32", "share_of_atoms": 0.069, "formation_energy_eV_per_atom": -0.445, "structure_is_from": "the Materials Project"}], "energy_above_that_mixture_meV_per_atom": 12}, "notes_on_the_results": {"notes": ["The states at the Fermi level are averaged over about 0.1 eV. Its bands overlap so little that this average may be what gives it most of them, so they and the Sommerfeld coefficient are only rough.", "Through its 4 S, Ni shares edges with 2 Ni and 2 Np, and corners with 2 Ni (Ni–S–Ni 119°) and 1 Np. Through its 6 S, Np shares edges with 2 Ni and 4 Np, and a corner with 1 Ni. That count leaves out Rb.", "The magnetic order is undecided, since the lowest states are too close to rank with confidence.", "It has no gap, as the valence and conduction bands overlap, by at least 0.11 eV. r²SCAN puts the filled 5f levels of neptunium too high and the empty ones too low, which can close a gap.", "With spin–orbit coupling it has no gap, as the valence and conduction bands overlap by at least 0.16 eV. Without it there is none, as they overlap by at least 0.11 eV. The two overlaps come from different k-points, so a change in them needn't all be the coupling's."]}, "run_times": {"relaxation_and_ground_state": ["The learned potential PET-OMat, first guess at the structure, which DFT may not use (12 atoms): 10 s on 4 vCPUs (AMD EPYC).", "r²SCAN+rVV10 single point (12 atoms, 36 k-points, spin-polarised): 2.0 min on 4 vCPUs (AMD EPYC).", "r²SCAN+rVV10 single point, 35 runs: from 20 s (12 atoms, 150 k-points, light settings) to 16 min (24 atoms, 75 k-points, spin-polarised, light settings) on 16 vCPUs, summing to 2.8 h.", "r²SCAN+rVV10 relaxation, 4 runs (spin-polarised): from 3.8 min (12 atoms, 120 k-points, 7 steps) to 13 min (24 atoms, 60 k-points, 7 steps) on 16 vCPUs (AMD EPYC), summing to 28 min.", "r²SCAN+rVV10 single point with band energies, 3 runs (24 atoms, 160 k-points, spin-polarised): from 2.8 min (bands at 15 k-points) to 4.2 min (bands at 140 k-points) on 16 vCPUs (AMD EPYC), summing to 10 min.", "r²SCAN+rVV10 single point with density of states (24 atoms, 36 k-points, 288-point k-mesh for the density of states, spin-polarised): 98 s on 16 vCPUs (AMD EPYC).", "r²SCAN+rVV10+SOC single point with density of states (24 atoms, 36 k-points, 288-point k-mesh for the density of states): 72 min on 16 vCPUs (AMD EPYC).", "r²SCAN+rVV10+SOC single point with band energies (24 atoms, 36 k-points, bands at 14 k-points): 71 min on 16 vCPUs (AMD EPYC).", "Together these used 95 vCPU-hours."]}}